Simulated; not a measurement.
{"formula": "LiMgPO4", "space_group": "Pnma", "property": "the electronic and static permittivities, Born charges and optical vibrations at Γ", "method": {"name": "the dielectric response, starting from the crystal as relaxed in PBEsol", "program": "our DFT code", "run_in": "PBEsol", "as_run": ["Our DFT code calculated the response to a field and the vibrations at Γ by perturbation theory in PBEsol, for the relaxed crystal."], "by_quantity": ["birefringence: PBEsol, of the electrons alone, at long wavelengths; in size", "refractive index: PBEsol, of the electrons alone, at long wavelengths"], "in_general": "Perturbation theory gives the electronic permittivity and, except in most magnets, the Born charges. Where it can't take the ground state's functional, another stands in. Harmonic vibrations give the ions' part. Against measurements, r²SCAN's electronic permittivity was typically 5% off (HSE06's 2%), at worst 31% high or 66% low, and the top frequency 3%. Across 120 crystals, r²SCAN's static permittivity was typically 4% off below 20, and 21% above. Our DFT code gives the electrons' response and force constants. A repeat uses VASP. Our own scripts take slopes where runs give only forces or Berry phases, impose symmetry and sum rules, find the modes, and apply Gonze and Lee's formulas."}, "notes": ["Our DFT code calculated the response to a field and the vibrations at Γ by perturbation theory in PBEsol, for the relaxed crystal."], "values": {"electronic_permittivity": 2.73, "static_permittivity": 7.5, "refractive_index": 1.653, "birefringence": 0.02, "lowest_optical_vibration_at_Γ_in_cm⁻¹": 117, "highest_vibration_at_Γ_without_the_longitudinal_shift_in_cm⁻¹": 1124, "highest_vibration_at_Γ_with_the_longitudinal_shift_in_cm⁻¹": 1161}, "structure": {"cell": {"a": 10.15, "b": 5.9, "c": 4.685}, "sites": [["Li", "4a", 0, 0, 0], ["Mg", "4c", 0.2225, 0.25, 0.483], ["P", "4c", 0.4057, 0.25, 0.9175], ["O", "4c", 0.048, 0.25, 0.7016], ["O", "4c", 0.3998, 0.25, 0.2443], ["O", "8d", 0.1661, 0.5428, 0.2791]], "relaxed_in": "PBEsol", "starting_structure": "a measured one from the Crystallography Open Database"}, "notes_on_the_results": {"notes": ["Electronic permittivity ε∞, with the ions held: 2.71 along a, 2.71 along b and 2.77 along c, with a mean of 2.73. Well below the gap and above the vibrations, the mean gives a refractive index of 1.653, and the birefringence is 0.020.", "Born charges in e, as means over directions: Li +1.09 (principal values +0.78, +1.16 and +1.33), Mg +2.16, P +3.18, O1 −1.58 (principal values −2.17, −1.30 and −1.28), O2 −1.60 (principal values −2.37, −1.22 and −1.20), O3 −1.62 (principal values −2.23, −1.45 and −1.19).", "Static permittivity, with the ions free and the cell held: 7.37 along a, 7.54 along b and 7.65 along c, with a mean of 7.52. Of the 4.79 that the ions add to the mean, 0.46 comes from the vibration at 383 cm⁻¹ (kinetic energy 55% Mg, 26% O and 19% Li), 0.45 from that at 375 cm⁻¹ (37% Mg, 32% Li and 31% O) and 0.43 from that at 202 cm⁻¹ (92% Li). The polar vibrations' mean frequency, weighted by what each adds and taken over inverse squares, is 308 cm⁻¹.", "Optical vibrations at Γ, without the longitudinal shift, run from 117 to 1124 cm⁻¹, and number 81. The lowest one's kinetic energy is 50% O, 28% P and 13% Li, and the highest one's 56% O and 42% P. With the field that a long polar wave brings, the highest frequency in any direction is 1161 cm⁻¹."]}, "run_times": {"this_calculation": ["Our DFT code, PBEsol DFPT Γ-point phonons, permittivity and Born charges with their ground state (28 atoms, 36 k-points, further k-points of its own for the field's response): 45 s on 16 vCPUs (Intel Xeon)."]}}